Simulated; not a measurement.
{"formula": "VCrAl", "space_group": "P3m1", "property": "optical response and colour of a metal", "method": {"name": "r²SCAN", "program": "dft", "known_error": "In our tests on 21 metals, its reflectance near 633 nm missed the measured one by 4 percentage points in the median, but by 19 to 28 in copper, TiN and AuAl₂, and in an earlier test by 38 in VN."}, "notes": ["The spectrum is that of independent particles, without local fields or spin–orbit coupling. The free electrons' damping isn't calculated, but taken as 0.1 eV. The transitions between bands are smeared by 0.1 eV, and their lifetimes, which would smooth peaks and dips, are left out.", "A reflectance is a flat surface's at normal incidence, and the colour is that of its mirror reflection in daylight. They and ε are means over polarisations. The film is free-standing and has that mean ε, and the sunlight is AM1.5G. The sphere is far smaller than the wavelength, and a value for a range is a mean over photon energy.", "These are the figures of the magnetic order that is given, and can change much with that order. The plasma energy and colour can be far off if the moments are false.", "The lowest plasmon is taken as the first energy at which ε₁ rises through zero with an ε₂ under 2, or under 5 if that zero is sharp. The strongest peak of energy loss can lie far higher. Over 8 eV ε₁ often grazes zero, so the plasmon can be many eV wide, and another zero could have counted. Its energy hasn't been tested against measurement.", "The remaining notes are on the crystal's structure and ground state.", "r²SCAN puts the magnetic metals Cr, Fe and Co too low in energy beside many of their compounds, so one that has been made can seem unstable, most of all where that element is among its competing phases.", "r²SCAN can give a metal moments that are too large, or that the real one lacks, and can choose the wrong order."], "caution": "The crystal's structure or ground state is in some doubt; see the notes after the results.", "values": {"unscreened_plasma_energy_of_free_electrons_eV": 2.59, "least_unscreened_plasma_energy_over_polarisations_eV": 2.53, "polarisation_of_plasmon_and_onset": "none, as they are those of the mean ε", "lowest_plasmon_eV": 18.83, "interband_onset_eV": null, "reflectance_percent": {"450 nm": 53, "550 nm": 56, "633 nm": 50, "650 nm": 50}, "permittivity_at_633_nm": {"ε1": 14, "ε2": 21}, "interband_ε2": {"0.5 eV": 57, "0.75 eV": 51, "1 eV": 37, "1.25 eV": 17, "1.5 eV": 17, "2 eV": 21, "3 eV": 22, "5 eV": 9.0}, "colour_CIELAB": {"L*": 79, "a*": -4, "b*": 1, "C*": 4}, "sunlight_absorbed_by_an_opaque_piece_percent": 46, "daylight_through_a_10_nm_film_percent": 16, "width_of_hyperbolic_range_eV": 0.0, "absorption_of_a_small_sphere_in_water_um2_per_um3": {"400 to 700 nm": 9.6, "700 to 1350 nm": 4.9}, "mean_interband_ε2_from_800_to_2500_nm": 35}, "structure": {"cell": {"a": 4.248, "c": 2.627}, "sites": [["V", "1a", 0, 0, 0], ["Cr", "1b", "1/3", "2/3", 0.2475], ["Al", "1c", "2/3", "1/3", 0.6141]], "relaxed_in": "r²SCAN", "starting_structure": "a calculated one from the Alexandria database"}, "ground_state": {"method": "r²SCAN", "program": "dft", "energy_above_hull_meV_per_atom": 66, "magnetic_order": "antiferromagnetic"}, "notes_on_the_results": {"notes": ["The free electrons' plasma energy is 2.59 eV (2.6 across c and 2.5 along c). The mean ε₁ first rises through zero at 0.27 eV, but with an ε₂ of 81 that is too damped to count as a plasmon. The lowest zero that is sharp, or has little loss, is the plasmon at 18.83 eV.", "Up to 8 eV, the mean ε₂ of the transitions between bands has a local peak of 29 at 2.3 eV. It is already over 1 at 0.3 eV, the lowest energy that is looked at, so no onset is given. A clear window, in which it stays under 1 just above the plasmon, is looked for only where the plasmon lies under 5 eV.", "Between 0.5 and 5 eV, a small sphere of it in water absorbs with its most prominent peak at 1.24 eV, where its cross-section for each volume is 6.7 μm² per μm³ and ε is 5.7 + 13i for the polarisation that absorbs most. By 5 eV that cross-section has risen further, to 60. The sphere's plasmon needs ε₁ near −3.5 and a small ε₂.", "From 6.32 eV to 6.70 eV, ε₁ is negative for one polarisation and positive for another, and that is the widest of several such stretches. But to count as hyperbolic it has to be larger in size than ε₂ in both, and no such range is 0.05 eV wide. Within that stretch it comes nearest at 6.52 eV, where ε is −1.5 + 6.1i across c and 0.71 + 6.8i along c.", "The remaining notes are on the crystal's structure and ground state.", "Another structure of this formula, one from OQMD in space group I4mm, lies 43 meV per atom below the crystal."]}, "run_times": {"this_property": ["r²SCAN single point with independent-particle optics (6 atoms, 1,152 k-points, 78 bands, k·p interpolation between the k-points, spin-polarised): 3.1 min on 4 vCPUs (Intel Xeon)."]}}